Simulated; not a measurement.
{"formula": "YScIn6", "space_group": "P4/mmm", "property": "relaxed structure and formation energy", "method": {"name": "r²SCAN", "program": "dft", "known_error": "On alloys and other crystals with few anions or none in our tests, it missed measured formation enthalpies by 0.05 eV per atom and volumes by 1.5% on average. Its competing phases and elements may have used any of our builds. Put on one zero, their energies agreed within 0.13 meV per atom in nine of ten, but about one magnetic run in fifty ended in another state."}, "notes": ["A learned potential took the relaxation's first steps, and DFT finished it. No distortion of lower symmetry was looked for, except any that an order of spins or orbitals brings, so the crystal may be unstable against one.", "The hull is built from a list of measured and predicted phases of these elements, in the same method. Most of those were relaxed by a learned potential and then loosely by DFT, which in a few left the potential's cell as it was.", "In our tests the cohesive energies of 22 transition metals missed by 0.4 eV per atom on average, and a compound carries its elements' errors in proportion.", "The states at the Fermi level are averaged over about 0.1 eV.", "A label such as In1 counts that element's sites, in the structure's order.", "The formation energy is relative to hcp Y (ferromagnetic in r²SCAN, unlike the real metal; the moments lower that metal by about 40 meV per Y atom), hcp Sc (ferromagnetic in r²SCAN, unlike the real metal; the moments lower that metal by about 40 meV per Sc atom) and tetragonal In.", "Our list of phases has no other structure of this formula, so none was compared."], "values": {"formation_energy_eV_per_atom": -0.461, "energy_above_hull_meV_per_atom": 2, "cohesive_energy_eV_per_atom": 3.28, "band_gap_eV": 0.0, "states_at_fermi_level_per_eV_per_atom": 0.49, "unenhanced_sommerfeld_coefficient_mJ_per_K2_per_mol_of_atoms": 1.14, "density_g_per_cm3": 7.22, "volume_Å3_per_atom": 23.65, "magnetic_order": "none", "dimensions_of_bonding": 3, "is_polar": false, "nearest_neighbours_Å": {"In–In": 3.17, "Sc–In": 3.17, "Y–In": 3.22}, "neighbours": {"Y": "12 In (4 at 3.22 and 8 at 3.27 Å) [cuboctahedron]", "Sc": "12 In (8 at 3.17 and 4 at 3.22 Å) [cuboctahedron]", "In1": "4 Y at 3.22 Å and 8 In at 3.27 Å [cuboctahedron]", "In2": "8 In at 3.17 Å and 4 Sc at 3.22 Å [cuboctahedron]", "In3": "2 Sc at 3.17 Å, 8 In (2 at 3.17, 4 at 3.22 and 2 at 3.27 Å) and 2 Y at 3.27 Å [cuboctahedron]"}, "lowest_mixture_of_other_formulas": [{"formula": "Y3ScIn12", "space_group": "P4/mmm", "share_of_atoms": 0.667, "formation_energy_eV_per_atom": -0.495, "structure_is_from": "Alexandria"}, {"formula": "ScIn3", "space_group": "Pm-3m", "share_of_atoms": 0.333, "formation_energy_eV_per_atom": -0.396, "structure_is_from": "the Materials Project"}], "energy_above_that_mixture_meV_per_atom": 2}, "structure": {"cell": {"a": 4.558, "c": 9.106}, "sites": [["Y", "1a", 0, 0, 0], ["Sc", "1b", 0, 0, 0.5], ["In", "1c", 0.5, 0.5, 0], ["In", "1d", 0.5, 0.5, 0.5], ["In", "4i", 0, 0.5, 0.2577]], "relaxed_in": "r²SCAN", "before_relaxation": {"source": "a calculated one from the Alexandria database", "space_group": "P4/mmm", "cell": {"a": 4.588, "c": 9.158}, "sites": [["Y", "1a", 0, 0, 0], ["Sc", "1b", 0, 0, 0.5], ["In", "1c", 0.5, 0.5, 0], ["In", "1d", 0.5, 0.5, 0.5], ["In", "4i", 0, 0.5, 0.2571]]}}, "notes_on_the_results": {"notes": ["The relaxed crystal is itself among the listed phases, one from Alexandria.", "No lower state came from starting with parallel or opposed spins."]}, "run_times": {"relaxation_and_ground_state": ["The learned potential PET-MAD, first guess at the structure, which DFT may not use (8 atoms): 12 s on 4 vCPUs (AMD EPYC).", "r²SCAN single point, 11 runs: from 5 s (8 atoms, 200 k-points, light settings) to 20 s (16 atoms, 100 k-points, spin-polarised, light settings) on 4 vCPUs (AMD EPYC), summing to 2.0 min.", "r²SCAN single point (16 atoms, 128 k-points, spin-polarised, light settings): 14 s on 16 vCPUs (AMD EPYC).", "r²SCAN relaxation (8 atoms, 192 k-points, 4 steps): 15 s on 4 vCPUs (AMD EPYC).", "r²SCAN single point with band energies (8 atoms, 216 k-points, bands at 121 k-points): 17 s on 4 vCPUs (AMD EPYC).", "Together these used 15 vCPU-minutes."]}}